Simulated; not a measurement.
{"material": "amorphous B₆₈Y₁₇Si₁₅ oxide", "nominal_atomic_percent": {"B": 26.41, "O": 61.17, "Si": 5.83, "Y": 6.6}, "how_its_cells_were_made": "The learned potential PET-MAD-S 1.6 cooled 6 melts of about 101 atoms (starting temperature 3000 to 3200 K) at 82 to 89 K/ps, with its pressure corrected to DFT's, to 45% of their starting temperature, and then to 300 K in a few ps. VASP, in r²SCAN+rVV10 without spin, then relaxed each glass's atoms and volume at 0 K. Springs kept the hot anions from pairing. So fast a quench leaves more disorder than a real glass has, and the composition may really crystallise or unmix.", "cell": "Number 3 of 6. One cell's values scatter about the glass's.", "atoms_in_the_cell": {"B": 27, "O": 63, "Si": 6, "Y": 7}, "structure": {"method": "A learned potential's quench, last relaxed in r²SCAN+rVV10 by our DFT code.", "cubic_cell_side_angstrom": 10.642, "positions_angstrom": {"B": [[7.56, 7.48, 3.16], [1.22, 1.35, 9.81], [4.79, 6.25, 8.97], [6.02, 7.68, 5.07], [9.24, 2.75, 5.01], [2.4, 1.54, 7.47], [3.39, 9.8, 7.58], [3.14, 9.86, 3.98], [2.81, 6.08, 5.52], [5.28, 5.68, 1.42], [4.56, 4.3, 10.05], [0.94, 10.61, 3.5], [0.82, 7.42, 1.45], [3.08, 3.57, 5.87], [4.47, 10.34, 1.81], [6.4, 4.02, 2.86], [8.21, 3.76, 0.89], [7.96, 8.5, 10.29], [0.16, 6.58, 7.72], [2.23, 6.18, 2.96], [5.01, 9.93, 5.83], [9.23, 10.56, 6.6], [2.21, 7.63, 7.35], [6.84, 0.31, 1.45], [5.45, 3.67, 5.11], [2.92, 1.63, 1.07], [6.7, 0.79, 6.92]], "O": [[3.09, 2.8, 7.19], [4.12, 1.08, 1.43], [7.7, 6.7, 2.05], [2.4, 1.08, 10.54], [1.62, 7.39, 2.64], [8.57, 9.64, 9.94], [1.75, 0.98, 6.35], [4.92, 7.01, 1.42], [6.49, 1.09, 8.21], [5.86, 10.39, 2.28], [0.05, 0.86, 10.28], [7.92, 5.99, 6.66], [7.4, 3.64, 1.99], [5.43, 4.98, 0.24], [6.0, 9.04, 5.14], [6.62, 0.71, 0.18], [8.66, 2.64, 0.28], [8.0, 0.69, 6.42], [9.99, 6.44, 4.99], [2.25, 5.22, 2.01], [3.28, 0.46, 8.03], [4.58, 9.37, 7.12], [5.94, 4.26, 6.27], [9.54, 9.9, 5.45], [1.05, 8.07, 0.34], [3.52, 9.78, 2.69], [1.39, 1.94, 8.57], [10.22, 2.24, 5.85], [9.77, 10.59, 7.82], [5.47, 6.88, 6.03], [4.42, 9.55, 0.49], [8.85, 7.44, 10.38], [0.99, 1.31, 3.79], [5.77, 0.56, 5.94], [2.57, 7.35, 6.08], [4.45, 7.46, 9.49], [6.65, 8.35, 10.55], [5.48, 5.01, 2.58], [1.55, 6.65, 8.11], [8.33, 8.57, 3.41], [6.32, 3.42, 4.07], [3.9, 5.18, 9.14], [3.85, 10.13, 5.05], [10.27, 6.76, 1.79], [8.05, 0.41, 2.04], [5.95, 5.99, 8.34], [8.66, 4.96, 0.4], [1.82, 3.37, 5.21], [3.03, 5.03, 6.35], [8.77, 1.96, 4.02], [0.02, 3.67, 2.1], [0.01, 10.18, 2.65], [6.62, 7.04, 4.04], [4.17, 3.29, 5.02], [2.36, 2.65, 1.71], [4.35, 3.01, 9.96], [10.41, 5.31, 7.29], [2.82, 5.98, 4.17], [1.34, 4.17, 10.43], [2.33, 8.91, 7.87], [8.87, 4.04, 5.28], [10.12, 7.7, 7.77], [1.73, 9.71, 4.19]], "Si": [[8.89, 6.42, 1.0], [6.34, 5.73, 6.79], [1.07, 1.97, 5.3], [1.4, 3.97, 1.38], [9.3, 5.43, 5.99], [5.09, 8.1, 0.21]], "Y": [[10.41, 8.3, 4.11], [9.86, 1.67, 2.05], [0.02, 9.1, 9.35], [8.42, 1.09, 9.43], [4.76, 0.94, 9.74], [7.58, 10.6, 4.19], [1.9, 4.28, 8.41]]}}, "density": {"method": "The volume that VASP's r²SCAN+rVV10 gave after the learned potential's quench.", "known_error": "It was 4% from the measured density (root mean square) in 45 oxide glasses and dense films.", "g_per_cm3": 2.88}, "thermal_conductivity": {"method": "Calculated by the harmonic theory of Allen and Feldman, in r²SCAN+rVV10 without spin, by our plane-wave PAW DFT code. That relaxed the cell's atoms again at its volume, to 0.003 eV/Å, and found its force constants by perturbation theory, at 500 eV and Γ. They were interpolated to 4×4×4 wavevectors, with the long-ranged forces of the Born charges. A mode's diffusivity sums its couplings to the others by the heat flux, and we gave that sum's delta function a Gaussian's standard deviation of 1.7 meV, which is four spacings of the lower half of the modes. The modes have Bose–Einstein statistics, and the structure is frozen at every temperature. Anharmonicity, the long free paths of sound waves, any electrons' heat and a film's interfaces are left out.", "known_error": "It usually reads low, and it failed its check on films. For about 55 bulk oxide glasses at room temperature, it gave a median 0.8 of the measured value, and 0.65 to 1.1 for eight in ten. About a quarter of those were measured as diffusivities, which we multiplied by our own heat capacities. For 19 oxide and nitride films the median was 0.8 too, but that range was 0.5 to 1.6, and it predicted the changes between one laboratory's films no better than assuming none. In–Zn and In–Ga–Zn oxides read 0.45 to 0.75, and no oxide of Hf or Zr could be checked. Other temperatures are nearly unchecked, and the cold values can be much lower still, as Si₃N₄'s was at 100 K.", "at_300_k_w_per_m_k": 0.658, "along_x_y_and_z_at_300_k_w_per_m_k": [0.588, 0.707, 0.68], "by_temperature_w_per_m_k": {"100 K": 0.355, "150 K": 0.466, "200 K": 0.546, "250 K": 0.608, "300 K": 0.658, "400 K": 0.734, "500 K": 0.788, "600 K": 0.827}}, "dielectric_response": {"method": "Perturbation theory in r²SCAN+rVV10 by our DFT code, on a shifted 2×2×2 mesh, with the ions' part from the harmonic modes at Γ. One soft mode can dominate that part in a cell.", "known_error": "These weren't themselves checked against measurements. In 356 oxide cells both constants were a median 2% above those of a method in VASP, whose static constant erred by about 25% against measured oxides. That one was 1.6 to 1.8 times too high for five of nine films with much La or Zr, and only 0.4 to 0.6 of the four highest measured constants, those of Nb₂O₅, SrTa₂O₆, LaLuO₃ and a bismuth borate.", "electronic_dielectric_constant": 2.64, "static_dielectric_constant": 6.33, "mean_born_charges_e": {"B": 2.33, "O": -1.72, "Si": 3.35, "Y": 3.65}}, "run_times": ["r²SCAN+rVV10 relaxation, perturbation theory with a field and Allen–Feldman sums in our DFT code (103 atoms): 468 s on 16 vCPUs (AMD EPYC)."]}